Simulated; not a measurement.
{"formula": "Cu3AuS2", "space_group": "P1", "property": "phonon spectrum", "method": {"name": "harmonic phonons by finite displacements in r²SCAN", "program": "The DFT code for the forces and phonopy 4.13 for the interpolation, with our own scripts for the force constants and sums", "known_error": "In our tests of r²SCAN on insulators without moments, the highest optical frequency at Γ, without any longitudinal shift, was typically 1.3% from the measured one (91 crystals) and the entropy at 298 K 1.2% (62), with nine in ten within about 6 and 4%, but one soft polar mode was 30% too low."}, "notes": ["The force constants are from frozen waves at 8 distinct wavevectors, on a superlattice that is at least 8 Å across.", "The LO–TO splitting is from Born charges and ε∞ found by perturbation theory with r²SCAN.", "The optical frequencies at Γ are without the shift of the longitudinal modes.", "On a superlattice under 10 Å across the displacements may be off by 5% or more, since it has few of the long waves on which they rest.", "The sums over the modes are given whether or not the crystal survives to each temperature, and leave out anharmonicity and thermal expansion.", "An instability between the calculated wavevectors could be missed, as could a weak one to a uniform strain.", "The Debye temperature is that of a Debye spectrum with the same mean frequency, and can lie far from the usual one, which rests on the sound waves.", "The dispersion's lines are in the reciprocal axes of the conventional cell, and run from Γ up to the wave that doubles the primitive cell. A point with * is interpolated, which is least sure for the lowest branches, and can make a real mode imaginary. At ζ = 0 the longitudinal modes have their shift for that direction. On a superlattice under 10 Å across, a low mode with * can be off by half or more, as one was in our test of HfVGe.", "Wavevectors q are in the reciprocal axes of the conventional cell.", "The values leave out spin–orbit coupling.", "The remaining notes are on the crystal's structure and ground state.", "r²SCAN puts Cu's and Ag's filled d levels too high, so such a compound's gap is typically 0.6 to 1.1 eV too narrow, and can close."], "values": {"has_imaginary_modes": false, "highest_frequency_cm-1": 403, "optical_frequencies_at_gamma_cm-1": [41, 45, 84, 89, 99, 102, 120, 144, 188, 277, 281, 309, 330, 368, 381], "highest_longitudinal_frequency_at_gamma_cm-1": 386, "frequencies_at_zone_boundary_cm-1": {"q = (0, 1/2, 0)": [21, 44, 52, 60, 72, 79, 84, 105, 114, 126, 144, 170, 269, 286, 315, 328, 365, 392], "q = (1/2, 1/2, 0)": [29, 43, 47, 53, 58, 68, 93, 108, 120, 143, 168, 177, 287, 294, 321, 341, 370, 387], "q = (0, 1/2, 1/2)": [30, 34, 41, 47, 67, 72, 88, 94, 99, 123, 153, 167, 269, 293, 316, 329, 363, 384], "q = (1/2, 0, 1/2)": [30, 40, 51, 59, 72, 77, 90, 103, 125, 133, 160, 179, 281, 293, 319, 343, 365, 387], "q = (0, 0, 1/2)": [36, 40, 41, 47, 58, 77, 84, 102, 117, 129, 160, 166, 259, 301, 306, 328, 351, 401], "q = (1/2, 1/2, 1/2)": [39, 46, 52, 65, 69, 76, 84, 105, 124, 143, 153, 202, 265, 311, 318, 345, 348, 403], "q = (1/2, 0, 0)": [40, 45, 51, 58, 69, 83, 92, 103, 114, 140, 163, 193, 276, 286, 321, 343, 365, 395]}, "dispersion_cm-1": {"(ζ, 0, 0)": {"ζ = 0": [0, 0, 0, 41, 46, 84, 89, 99, 102, 121, 144, 188, 278, 284, 310, 334, 368, 382], "ζ = 1/8*": [16, 23, 35, 42, 49, 84, 93, 98, 107, 121, 143, 190, 278, 284, 311, 335, 367, 384], "ζ = 1/4*": [30, 38, 45, 49, 58, 83, 93, 104, 116, 128, 142, 193, 276, 286, 315, 338, 365, 389], "ζ = 3/8*": [38, 43, 49, 56, 66, 82, 91, 106, 114, 140, 152, 194, 276, 286, 319, 341, 365, 394], "ζ = 1/2": [40, 45, 51, 58, 69, 83, 92, 103, 114, 140, 163, 193, 276, 286, 321, 343, 365, 395]}, "(0, ζ, 0)": {"ζ = 0": [0, 0, 0, 41, 45, 84, 89, 99, 103, 121, 144, 189, 278, 286, 311, 331, 368, 381], "ζ = 1/8*": [12, 21, 26, 42, 47, 83, 89, 101, 104, 121, 144, 187, 276, 287, 311, 330, 367, 384], "ζ = 1/4*": [20, 35, 41, 50, 57, 80, 87, 103, 107, 120, 143, 182, 272, 288, 312, 329, 365, 388], "ζ = 3/8*": [21, 41, 49, 56, 69, 78, 85, 105, 113, 122, 143, 175, 270, 287, 314, 328, 365, 391], "ζ = 1/2": [21, 44, 52, 60, 72, 79, 84, 105, 114, 126, 144, 170, 269, 286, 315, 328, 365, 392]}, "(0, 0, ζ)": {"ζ = 0": [0, 0, 0, 41, 45, 85, 89, 100, 102, 120, 144, 189, 277, 284, 310, 330, 368, 386], "ζ = 1/8*": [10, 17, 26, 43, 47, 80, 89, 100, 106, 119, 144, 188, 273, 288, 310, 331, 363, 390], "ζ = 1/4*": [20, 30, 39, 44, 61, 71, 87, 101, 113, 119, 147, 183, 266, 294, 309, 331, 356, 396], "ζ = 3/8*": [31, 35, 42, 49, 60, 74, 85, 102, 116, 125, 152, 175, 261, 298, 308, 329, 352, 400], "ζ = 1/2": [36, 40, 41, 47, 58, 77, 84, 102, 117, 129, 160, 166, 259, 301, 306, 328, 351, 401]}}, "density_of_states": {"bin_width_cm-1": 25, "percent_of_modes": [1, 15, 13, 12, 10, 7, 4, 4, 0, 0, 4, 6, 7, 6, 5, 5, 0]}, "mean_frequency_cm-1": 170, "mean_frequency_by_element_cm-1": {"Cu": 123, "Au": 75, "S": 288}, "debye_temperature_of_the_mean_frequency_K": 326, "widest_gap_cm-1": 57, "branch_groups": [{"branches": 12, "range_cm-1": [0, 202], "kinetic_energy_percent": {"Cu": 68, "Au": 24}}, {"branches": 5, "range_cm-1": [259, 370], "kinetic_energy_percent": {"S": 85, "Cu": 12}}, {"branches": 1, "range_cm-1": [381, 403], "kinetic_energy_percent": {"S": 71, "Cu": 28}}], "zero_point_energy_meV_per_atom": 31.6, "vibrational_free_energy_meV_per_atom": {"50 K": 30, "100 K": 24, "200 K": 0, "298 K": -35, "600 K": -183, "1000 K": -439}, "vibrational_entropy_J_per_K_mol_atoms": {"50 K": 7.3, "100 K": 16.3, "200 K": 29.3, "298 K": 38.2, "600 K": 54.9, "1000 K": 67.5}, "isochoric_heat_capacity_J_per_K_mol_atoms": {"50 K": 10.1, "100 K": 15.9, "200 K": 21.2, "298 K": 23.1, "600 K": 24.4, "1000 K": 24.8}, "isochoric_specific_heat_at_298_K_J_per_g_K": 0.306, "mean_on_site_force_constant_N_per_m": {"Cu": 83, "Au": 110, "S": 174}, "rms_displacement_along_one_axis_at_298_K_Å": {"Cu": 0.158, "Au": 0.128, "S": 0.115}, "rms_displacement_along_one_axis_at_0_K_Å": {"Cu": 0.057, "Au": 0.04, "S": 0.051}, "rms_displacement_by_axis_at_298_K_Å": {"Cu": {"a": 0.153, "b": 0.184, "c": 0.138}, "Au": {"a": 0.131, "b": 0.138, "c": 0.119}, "S": {"a": 0.116, "b": 0.129, "c": 0.101}}}, "structure": {"cell": {"a": 4.015, "b": 4.547, "c": 5.902, "alpha": 86.36, "beta": 88.67, "gamma": 77.95}, "sites": [["Cu", "1a", 0, 0, 0], ["Cu", "1a", 0.2867, 0.4772, 0.5858], ["Cu", "1a", 0.5649, 0.4271, 0.1937], ["Au", "1a", 0.7389, 0.9255, 0.5813], ["S", "1a", 0.4462, 0.1893, 0.8871], ["S", "1a", 0.992, 0.6392, 0.2781]], "relaxed_in": "r²SCAN", "starting_structure": "a calculated one from the Alexandria database"}, "ground_state": {"method": "r²SCAN", "program": "dft", "energy_above_hull_meV_per_atom": 48, "magnetic_order": "none"}, "notes_on_the_results": {"notes": ["The zone's boundary is listed only where a wave doubles the cell. The softest mode there has 82% of its kinetic energy on Cu and 10% on S. Cu moves furthest."]}, "run_times": {"this_property": ["r²SCAN single point, 163 runs: from 7 s (6 atoms, 576 k-points) to 32 s (12 atoms, 288 k-points) on 16 vCPUs, summing to 49 min.", "r²SCAN DFPT permittivity and Born charges with their ground state (6 atoms, 224 k-points, further k-points of its own for the field's response): 64 s on 16 vCPUs (AMD EPYC).", "phonopy, phonon spectrum and thermal properties from given force constants (6 atoms): 4 s on 4 vCPUs (AMD EPYC).", "phonopy, phonon density of states from given force constants (6 atoms): 3 s on 4 vCPUs (AMD EPYC).", "phonopy, phonon dispersion from given force constants (6 atoms): 4 s on 4 vCPUs (AMD EPYC).", "Together these used 13 vCPU-hours."]}}